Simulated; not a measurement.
{"formula": "C8H12Cl6N6O2Sn", "space_group": "P-1", "property": "effective masses", "method": {"name": "r²SCAN+rVV10 without spin–orbit coupling or phonons, as the bare bands' conductivity masses, averaged over each edge's carriers at 300 K", "program": "The DFT code and BoltzTraP2 26.3.1"}, "notes": ["A carrier's mass is the harmonic mean over directions.", "The distance to the next band is the least at one k-point, among the states within 0.1 eV of the edge.", "Values are capped at 50 mₑ. A heavier mass is only rough, and the interpolation's noise can make it far too light.", "Coordinates of k are in the reciprocal axes of the conventional cell.", "The remaining notes are on the crystal's structure and ground state.", "In a crystal of molecules, the gap in r²SCAN+rVV10 was typically 35 to 45% narrower than by G₀W₀ in our tests."], "structure": {"cell": {"a": 6.862, "b": 6.942, "c": 9.144, "alpha": 100.68, "beta": 98.1, "gamma": 90.96}, "sites": [["Sn", "1a", 0, 0, 0], ["C", "2i", 0.0357, 0.664, 0.4095], ["C", "2i", 0.3309, 0.8149, 0.5616], ["C", "2i", 0.3538, 0.6043, 0.3281], ["C", "2i", 0.4459, 0.7275, 0.4619], ["O", "2i", 0.1419, 0.3715, 0.6088], ["N", "2i", 0.1326, 0.7873, 0.5343], ["N", "2i", 0.1544, 0.5805, 0.3074], ["N", "2i", 0.4548, 0.5117, 0.2265], ["H", "2i", 0.0465, 0.8461, 0.6127], ["H", "2i", 0.0795, 0.4923, 0.2129], ["H", "2i", 0.39, 0.9092, 0.6674], ["H", "2i", 0.3897, 0.419, 0.1323], ["H", "2i", 0.3958, 0.2533, 0.5173], ["H", "2i", 0.3961, 0.4694, 0.7553], ["Cl", "2i", 0.1635, 0.6906, 0.943], ["Cl", "2i", 0.1917, 0.0652, 0.2538], ["Cl", "2i", 0.2615, 0.1674, 0.9105]], "relaxed_in": "r²SCAN+rVV10", "starting_structure": "a measured one from the Crystallography Open Database"}, "values": {"electron_mass_mₑ": 4.0, "electron_masses_by_direction_mₑ": {"at 3° from b": 1.9, "at 2° from a": 4.7, "normal to the ab plane": "over 50"}, "electron_density_of_states_mass_mₑ": 4.6, "effective_density_of_conduction_states_at_300_K_per_cm3": 2.5e+20, "conduction_bottom_at": "Γ", "distance_to_the_next_conduction_band_eV": 0.39, "hole_mass_mₑ": 6.6, "hole_masses_by_direction_mₑ": {"along [110]": 2.9, "at 15° from [1−11]": 11, "at 12° from [1−1−1]": "over 50"}, "hole_density_of_states_mass_mₑ": 7.2, "effective_density_of_valence_states_at_300_K_per_cm3": 4.9e+20, "valence_top_at": "zone-boundary point k = (0.5, 0, 0)", "distance_to_the_next_valence_band_eV": 0.1}, "ground_state": {"method": "r²SCAN+rVV10", "program": "dft", "energy_above_hull_meV_per_atom": 92, "magnetic_order": "none"}, "notes_on_the_results": {"notes": ["Electrons, whose edge lies at Γ: 1.88 mₑ at 3° from b, 4.68 at 2° from a and 140 normal to the ab plane, with a harmonic mean of 3.99. Their density-of-states mass, with all bands and valleys, is 4.64 mₑ. At the edge's own wavevector, the next band lies 0.60 eV higher. Among the states within 0.1 eV of the edge, that vertical distance falls to about 0.39 eV.", "Holes, whose edge lies at the zone-boundary point k = (0.5, 0, 0): 2.91 mₑ along [110], 11.1 at 15° from [1−11] and 56 at 12° from [1−1−1], with a harmonic mean of 6.64. Their density-of-states mass, with all bands and valleys, is 7.21 mₑ. At the edge's own wavevector, the next band lies 0.33 eV lower. Among the states within 0.1 eV of the edge, that vertical distance falls to about 0.10 eV."], "on_the_method": {"known_error": "We have no test on crystals of molecules or on bands as narrow as its electrons' and holes', whose masses depend strongly on the functional, and whose real carriers often hop as small polarons."}}, "run_times": {"this_property": ["r²SCAN+rVV10 single point with band energies, 5 runs (35 atoms, 30 k-points): from 17 s (bands at 61 k-points) to 57 s (bands at 320 k-points) on 16 vCPUs (Intel Xeon), summing to 2.9 min.", "BoltzTraP2, band interpolation and Boltzmann transport (35 atoms, 4 bands, 404 irreducible k-points): 4 s on 4 vCPUs (Intel Xeon).", "Together these used 46 vCPU-minutes."]}}